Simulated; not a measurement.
{"formula": "Zr5Fe4Cu", "space_group": "P4/mmm", "property": "electric field gradients and quadrupole couplings", "method": {"name": "r²SCAN", "program": "dft", "known_error": "In our tests on 74 crystals, none a known magnet or with a U, 83 quadrupole couplings lay typically 10% from the measured ones, but small ones can be far off, and in four salts with nearly degenerate d orbitals Fe's Mössbauer splittings were mostly 1.6 to 3 times too large."}, "notes": ["The gradients are for atoms at rest. Vzz is the tensor's principal value of largest size. A coupling is the size of eQVzz/h, for the isotope's tabulated quadrupole moment Q (Stone, IAEA, INDC(NDS)-0833, 2021). A site's number counts its element's sites in the structure's order.", "The gradients are those of the magnetic state, whose order, uneven filling of the orbitals or slight distortion can give a site a gradient or an asymmetry that the structure's symmetry forbids. Where it makes a site's atoms differ, the largest is given. An NQR line leaves out the hyperfine field of that order, which would split it.", "The remaining notes are on the crystal's structure and ground state.", "r²SCAN puts the magnetic metals Cr, Fe and Co too low in energy beside many of their compounds, so one that has been made can seem unstable, most of all where that element is among its competing phases.", "r²SCAN can give a metal moments that are too large, or that the real one lacks, and can choose the wrong order."], "structure": {"cell": {"a": 3.223, "c": 16.144}, "sites": [["Zr", "1a", 0, 0, 0], ["Zr", "2g", 0, 0, 0.1989], ["Zr", "2g", 0, 0, 0.3947], ["Fe", "2h", 0.5, 0.5, 0.0991], ["Fe", "2h", 0.5, 0.5, 0.3006], ["Cu", "1d", 0.5, 0.5, 0.5]], "relaxed_in": "r²SCAN", "starting_structure": "a calculated one from the Alexandria database"}, "values": {"sites": {"Zr1": {"Vzz_1e21_V_per_m2": 0.77, "asymmetry": 0.0, "isotope": "91Zr", "quadrupole_coupling_size_MHz": 3.26, "highest_NQR_line_MHz": 0.979}, "Zr2": {"Vzz_1e21_V_per_m2": -0.38, "asymmetry": 0.0, "isotope": "91Zr", "quadrupole_coupling_size_MHz": 1.62, "highest_NQR_line_MHz": 0.485}, "Zr3": {"Vzz_1e21_V_per_m2": 1.09, "asymmetry": 0.0, "isotope": "91Zr", "quadrupole_coupling_size_MHz": 4.63, "highest_NQR_line_MHz": 1.39}, "Fe1": {"Vzz_1e21_V_per_m2": null}, "Fe2": {"Vzz_1e21_V_per_m2": 0.52, "asymmetry": 0.0}, "Cu": {"Vzz_1e21_V_per_m2": -1.65, "asymmetry": 0.0, "Vzz_axis": "along c", "isotope": "63Cu", "quadrupole_coupling_size_MHz": 8.77, "highest_NQR_line_MHz": 4.39}}}, "ground_state": {"method": "r²SCAN", "program": "dft", "energy_above_hull_meV_per_atom": 105, "magnetic_order": "antiferromagnetic"}, "notes_on_the_results": {"notes": ["In 10²¹ V/m², Vzz comes out as +0.13 (asymmetry 0.00) at Fe1. That isn't given as a value, since it changes much with the k-points.", "By Löwdin's projections, Cu's d orbitals hold 9.66 electrons, and dxy + dx²−y² − (dxz + dyz)/2 − dz² is −0.01, with z along the axis of Vzz. These counts move charge from anions to cations, so they compare only between sites with like neighbours, and to about 0.03 electron. A positive imbalance makes Vzz more positive, but uneven p orbitals, which aren't counted, often outweigh it.", "At Zr1, Zr2, Zr3 and Fe2, a coarser mesh of k-points may change the gradient by up to a quarter, or by 0.04 × 10²¹ V/m² where it is small."]}, "run_times": {"this_property": ["r²SCAN single point with electric field gradients, 2 runs (20 atoms, spin-polarised): 39 s (256 k-points) and 95 s (578 k-points) on 16 vCPUs (AMD EPYC).", "r²SCAN single point (20 atoms, 256 k-points, spin-polarised): 42 s on 16 vCPUs (AMD EPYC).", "Together these used 47 vCPU-minutes."]}}